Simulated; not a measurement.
{"formula": "C12H10N2O4S", "space_group": "P-1", "property": "band gap", "method": {"name": "HSE06, without phonons or spin–orbit coupling, but for the values that name the coupling", "program": "dft", "known_error": ""}, "notes": ["Coordinates of k are in the reciprocal axes of the conventional cell."], "values": {"band_gap_eV": 3.06, "gap_type": "indirect", "valence_top_at": "zone-boundary point k = (0, 0.5, 0)", "conduction_bottom_at": "zone-boundary point k = (0.5, 0, 0)", "least_direct_gap_eV": 3.14, "least_direct_gap_at": "Γ", "band_gap_with_spin_orbit_eV": 3.06}, "structure": {"cell": {"a": 8.011, "b": 8.363, "c": 9.365, "alpha": 85.8, "beta": 68.79, "gamma": 76.26}, "sites": [["C", "2i", 0.0072, 0.3998, 0.2231], ["C", "2i", 0.0495, 0.5461, 0.1601], ["C", "2i", 0.1691, 0.1392, 0.537], ["C", "2i", 0.1245, 0.2515, 0.1562], ["C", "2i", 0.2271, 0.0321, 0.6392], ["C", "2i", 0.2431, 0.2767, 0.4857], ["C", "2i", 0.2064, 0.5451, 0.0306], ["C", "2i", 0.2819, 0.249, 0.0293], ["C", "2i", 0.327, 0.3953, 0.9619], ["C", "2i", 0.3583, 0.0617, 0.6923], ["C", "2i", 0.3747, 0.3072, 0.5369], ["C", "2i", 0.4306, 0.1994, 0.6402], ["H", "2i", -0.0365, 0.664, 0.2081], ["H", "2i", 0.1136, 0.5995, 0.6753], ["H", "2i", 0.065, 0.1171, 0.4975], ["H", "2i", 0.0971, 0.1344, 0.2034], ["H", "2i", 0.172, 0.9239, 0.6783], ["H", "2i", 0.1976, 0.361, 0.4068], ["H", "2i", 0.3729, 0.1323, 0.9833], ["H", "2i", 0.4048, 0.977, 0.7703], ["H", "2i", 0.4327, 0.4136, 0.497], ["H", "2i", 0.5029, 0.491, 0.2072], ["O", "2i", 0.12, 0.8279, 0.0258], ["O", "2i", 0.2767, 0.6841, 0.4138], ["O", "2i", 0.3395, 0.9008, 0.2169], ["O", "2i", 0.3798, 0.7099, 0.8582], ["N", "2i", 0.2361, 0.7041, 0.9692], ["N", "2i", 0.4831, 0.3942, 0.8334], ["S", "2i", 0.4046, 0.7587, 0.2936]], "relaxed_in": "r²SCAN+rVV10", "starting_structure": "a measured one from the Crystallography Open Database"}, "ground_state": {"method": "r²SCAN+rVV10", "program": "dft", "energy_above_hull_meV_per_atom": 361, "band_gap_eV": 2.29, "magnetic_order": "none"}, "notes_on_the_results": {"notes": ["Spin–orbit coupling doesn't change the gap in r²SCAN on this structure, and so is taken not to change HSE06's.", "The remaining notes are on the crystal's structure and ground state.", "Its volume ends 8% smaller and its cell's c ends 6% shorter than in the measured structure from which it began. The calculation leaves out thermal and zero-point expansion."]}, "run_times": {"this_property": ["HSE06 single point with band energies (58 atoms, 18 k-points, bands at 6 k-points): 40 s on 32 vCPUs (Intel Xeon).", "r²SCAN single point, 2 runs (58 atoms): 10 s (18 k-points) and 33 s (80 k-points) on 16 vCPUs (Intel Xeon).", "r²SCAN single point with band energies, 2 runs (58 atoms, 18 k-points): 28 s (bands at 97 k-points) and 48 s (bands at 59 k-points) on 16 vCPUs (Intel Xeon).", "r²SCAN+SOC single point with band energies (58 atoms, 18 k-points, with a search for the band edges over many further k-points): 53 s on 16 vCPUs (Intel Xeon).", "Together these used 67 vCPU-minutes.", "Of these, the runs added for a study of the band edges with spin–orbit coupling (methods run: r²SCAN, r²SCAN+SOC) used 46 vCPU-minutes.", "A calculation may also rest on runs that weren't added for it."]}}